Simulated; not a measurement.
{"formula": "Sb2TeSe2", "space_group": "R-3m", "property": "one free layer's structure and bands, and the energy to peel it off the crystal", "method": {"name": "r²SCAN+rVV10, with HSE06 for the gap that is marked so", "program": "dft", "known_error": "In our tests its exfoliation energies lay within the wide scatter of measurements for three crystals and 35% under the one measurement for a fourth, the gaps of 11 monolayers were on average a fifth narrower than tunnelling spectra give on a substrate (which itself narrows them), and the ionisation energies of three dichalcogenides were within 0.15 eV of the usual values on a substrate, so that with the narrow gaps their affinities came out 0.4 to 0.6 eV too large, while wide-gap BN's ionisation energy was 1.5 eV too small. Those tests were all without HSE06."}, "notes": ["Here k is in the reciprocal vectors of the layer's cell.", "The layer's other figures leave out spin–orbit coupling.", "The shortest contact between the crystal's layers is Se–Se.", "The layer was relaxed with about 14 Å of vacuum between its images, keeping its symmetry, and wasn't tested for distortions or unstable vibrations. Its cell is converged to about 0.3% by its stress, with any steps made between relaxations in fixed cells.", "The space group and the ground state are the bulk crystal's, as are the sizes of the errors in the later notes, though their warnings about the method hold for the layer too.", "The remaining notes are on the crystal's structure and ground state.", "The ground state's two gaps alone don't show whether spin–orbit coupling has inverted the bands.", "Without spin–orbit coupling, a narrow gap in r²SCAN+rVV10 of a compound of Sb, Te, Hg or Tl can be too wide as well as too narrow.", "With spin–orbit coupling a gap in r²SCAN+rVV10 is usually too narrow, unless the bands are inverted, so it needn't be nearer the real one than the gap without."], "caution": "Some of these results are doubtful; see the notes after them.", "structure": {"free_layer": {"layer_group_in_its_standard_setting": "p-3m1", "cell": {"a": 4.095, "b": 4.095, "gamma": 120.0}, "columns": ["element", "x", "y", "height_Å"], "atoms": [["Sb", 0.6667, 0.3333, -2.073], ["Sb", 0.3333, 0.6667, 2.073], ["Te", 0.0, 0.0, 0.0], ["Se", 0.3333, 0.6667, -3.575], ["Se", 0.6667, 0.3333, 3.575]], "relaxed_in": "r²SCAN+rVV10"}, "bulk_crystal": {"cell": {"a": 4.117, "c": 29.586}, "sites": [["Sb", "6c", 0, 0, 0.403], ["Te", "3a", 0, 0, 0], ["Se", "6c", 0, 0, 0.2131]], "relaxed_in": "r²SCAN+rVV10", "starting_structure": "a calculated one from the Materials Project"}}, "values": {"exfoliation_energy_meV_per_Å2": 19.8, "exfoliation_energy_meV_per_atom": 58, "layer_band_gap_eV": 1.05, "layer_gap_is_direct": null, "layer_least_direct_gap_eV": 1.14, "layer_least_direct_gap_at": "a point 0.2 of the way from Γ to M", "layer_band_gap_hse06_eV": 1.25, "layer_band_gap_with_spin_orbit_eV": 0.83, "layer_ionisation_energy_eV": 5.63, "layer_electron_affinity_eV": 4.58, "layer_magnetic_order": "none", "layer_thickness_between_outermost_nuclei_Å": 7.15, "layer_strain_when_freed_percent": -0.5, "layer_spacing_in_the_crystal_Å": 9.86, "shortest_contact_between_layers_Å": 3.63}, "ground_state": {"method": "r²SCAN+rVV10", "program": "dft", "energy_above_hull_meV_per_atom": 47, "magnetic_order": "none"}, "notes_on_the_results": {"notes": ["The layer's gap comes out indirect, with its valence top at a point near k = (0.19, 0.05) and its conduction bottom at Γ, but by under 0.1 eV, too little for the method to settle.", "In HSE06, by the DFT code, at the same positions and without spin–orbit coupling, the layer's gap is 1.25 eV, indirect by 0.13 eV. The crystal's gap in HSE06 is 0.73 eV.", "In the DFT code's r²SCAN+rVV10, the layer's gap is 0.83 eV with spin–orbit coupling and 1.05 eV without.", "The remaining notes are on the crystal's structure and ground state.", "Another structure of this formula, one from the Materials Project in space group R3m, lies 38 meV per atom below the crystal."]}, "run_times": {"this_property": ["r²SCAN+rVV10 single point, 8 runs (5 atoms): from 6 s to 15 s (both of those: 256 k-points) on 4 vCPUs (AMD EPYC), summing to 73 s.", "r²SCAN+rVV10 relaxation in a fixed cell, 3 runs (5 atoms, 64 k-points, cell with vacuum): from 21 s (3 steps) to 30 s (5 steps) on 4 vCPUs (AMD EPYC), summing to 73 s.", "r²SCAN+rVV10 single point with band energies, 6 runs (5 atoms, 36 k-points, cell with vacuum): from 9 s (bands at 33 k-points) to 13 s (bands at 42 k-points) on 4 vCPUs (AMD EPYC), summing to 66 s.", "HSE06 single point with band energies, 2 runs (5 atoms): 2.0 min (98 k-points, bands at 3 k-points, cell with vacuum) and 2.3 min (121 k-points, bands at 7 k-points) on 16 vCPUs.", "r²SCAN+rVV10+SOC single point with band energies, 2 runs (5 atoms, 25 k-points, cell with vacuum): 11 s (bands at 12 k-points) and 40 s (with a search for the band edges) on 16 vCPUs.", "Together these used 97 vCPU-minutes."]}}